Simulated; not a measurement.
{"molecule": "TaI2", "what": "The cross section and rate for the ionisation of tantalum diiodide by electrons, with its polarisability, in the gas", "formula": "I2Ta", "about": "Each species is calculated as one molecule in vacuum, in its lowest form found. Molecules are chosen to fill series, and some have never been made.", "series": ["The ions of MI2, in the gas", "The ions of TaX2, in the gas", "The ions of TaCl₂₋ₙIₙ, in the gas", "The ions of TaIₙ, in the gas"], "method": {"structure": "The lowest form found of the neutral, a quartet, from starts that the learned potential OrbMol-v2 proposed. It was relaxed in ωB97X-D3(BJ), in PySCF.", "cross_section": "The binary-encounter-Bethe (BEB) model of Kim and Rudd (Phys. Rev. A 50, 3954), a formula with no fitted constant, on the binding and kinetic energies of Hartree–Fock orbitals from PySCF 2.15.1. Those are in def2-TZVP. The level with the largest share (100%) of the orbital that ωB97X-D3(BJ)'s ion lacks is moved to ωB97M-V's vertical ionisation energy, as is any that lies above that, and the others keep Hartree–Fock's energies, which are often too deep. The rates depend strongly on those levels, so they're rougher than the peak. It's the total over all the ions that a collision gives, but leaves out excitation followed by autoionisation. Orbitals of like energies are listed together. Atoms beyond Ne have that basis uncontracted, and SBKJC core potentials, after Huo and Kim (Chem. Phys. Lett. 319, 576). Ionisation from those cores is left out.", "on_G₀W₀'s_levels": "The same sum, on ωB97X-D3(BJ)'s orbitals in that basis, with their binding energies from PySCF's G₀W₀ (density-fitted, by analytic continuation), and with no level moved. Each estimates a band of the photoelectron spectrum, without spin–orbit coupling, though beyond about 20 eV a real band often breaks up into satellites. Levels that DFT puts deeper than 40 eV only keep DFT's energies, and are marked so. A level's make-up is Löwdin's, in the free atoms' orbitals. Each spin has levels of its own, which only roughly stand for the ion's multiplets.", "dipole_and_polarisability": "ωB97M-V without its VV10 term, in PySCF, with all electrons in x2c-TZVPPall and diffuse functions. The polarisability is the electronic part alone, from the dipole in small static fields."}, "checks_against_measurements": ["On 1 measured peak cross section of a transition metal's compound, BEB on Hartree–Fock's levels is off by 0.30 Å² (2.0%), but that is too few to judge. BEB on G₀W₀'s levels is off by 9.7%.", "The rates, and the cross sections away from the peak, aren't checked.", "On 23 measured first photoelectron bands of transition metals' compounds (mostly closed shells), G₀W₀ is off by a mean of 0.25 eV (2.6%) and at most 0.7 eV, which passes the limit of 5% that was set beforehand. Their deeper levels aren't checked.", "On 16 measured polarisabilities (of hydrides, halides, three metallocenes and OsO4), ωB97M-V is off by a mean of 0.31 Å³ (3.6%), which passes the limit of 6% that was set beforehand, as do its trends. It had no case like this one, so this counts as unchecked."], "doubts": ["Some of these results are doubtful; see the notes after them."], "vertical_ionisation_energy_eV": {"ωB97M-V": 7.62, "PBE0-D3(BJ)": 7.55, "r²SCAN-D4": 7.47, "B2GP-PLYP-D3(BJ)": 7.4, "CCSD(T)": 7.49}, "Hartree–Fock_orbitals_[binding_eV,kinetic_eV,electrons]": [[9.6, 38.8, 2, "moved to the ionisation energy"], [9.7, 25.1, 1], [10.5, 12.6, 4], [10.8, 13.1, 4], [11.0, 16.2, 2], [12.9, 15.6, 1], [13.2, 17.4, 1], [24.1, 11.3, 2], [24.5, 10.6, 2], [47.1, 47.7, 2], [48.9, 46.2, 1], [51.4, 45.7, 3], [87.1, 36.1, 1], [89.5, 35.4, 1]], "BEB_cross_section_Å²": {"8 eV": 0.081, "10 eV": 0.558, "12 eV": 2.22, "15 eV": 5.54, "20 eV": 9.68, "30 eV": 13.9, "50 eV": 16.0, "70 eV": 15.7, "100 eV": 14.4, "200 eV": 10.5, "500 eV": 5.82, "1000 eV": 3.44}, "its_peak": {"eV": 54, "Å²": 16.0}, "BEB_rate_coefficient_for_Maxwellian_electrons_m³_per_s": {"kT = 2 eV": {"value": 1.1e-15, "with_the_methods'_highest_and_lowest_ionisation_energies": [1.1e-15, 1.2e-15]}, "kT = 3 eV": {"value": 7.2e-15, "with_the_methods'_highest_and_lowest_ionisation_energies": [7.2e-15, 7.6e-15]}, "kT = 5 eV": {"value": 3.7e-14, "with_the_methods'_highest_and_lowest_ionisation_energies": [3.7e-14, 3.8e-14]}, "kT = 10 eV": {"value": 1.5e-13, "with_the_methods'_highest_and_lowest_ionisation_energies": [1.5e-13, 1.5e-13]}}, "on_G₀W₀'s_levels": {"G₀W₀_levels_[binding_eV,kinetic_eV,electrons,make-up]": [[7.8, 38.2, 2, "98% Ta 5d"], [8.7, 25.0, 1, "52% Ta 5d, 45% Ta 6s"], [10.2, 12.9, 4, "99% I 5p"], [10.6, 13.8, 4, "84% I 5p"], [10.6, 16.4, 2, "97% I 5p"], [12.4, 16.7, 2, "70% I 5p"], [21.0, 11.1, 4, "91% I 5s"], [43.8, 47.3, 2, "100% Ta 5p", "DFT's"], [45.6, 46.1, 3, "99% Ta 5p", "DFT's"], [46.1, 46.2, 1, "98% Ta 5p", "DFT's"], [79.5, 36.4, 2, "99% Ta 5s", "DFT's"]], "BEB_cross_section_Å²": {"8 eV": 0.0492, "10 eV": 0.629, "12 eV": 2.68, "15 eV": 6.25, "20 eV": 10.5, "30 eV": 15.0, "50 eV": 17.1, "70 eV": 16.7, "100 eV": 15.3, "200 eV": 11.1, "500 eV": 6.14, "1000 eV": 3.63}, "its_peak": {"eV": 53, "Å²": 17.2}, "BEB_rate_coefficient_for_Maxwellian_electrons_m³_per_s": {"kT = 2 eV": 1.3e-15, "kT = 3 eV": 8.2e-15, "kT = 5 eV": 4.1e-14, "kT = 10 eV": 1.7e-13}, "agreement": "Its first level, at 7.76 eV, is within 1% of ωB97M-V's vertical ionisation energy without its spin–orbit shift. Its peak is 7% above that on Hartree–Fock's levels, and its rate at kT = 3 eV is 13% above theirs."}, "in_ωB97M-V": {"dipole_moment_D": 0.0, "mean_polarisability_Å³": 17.4}, "atoms_in_ωB97X-D3(BJ)_Å": "Ta 0.000 0.000 0.000; I 2.434 -0.059 0.946; I -2.434 0.059 -0.946", "notes_on_the_results": {"doubts": ["The doublet of TaI2 lies too close to its quartet to be sure of its spin."]}, "run_times": ["ωB97X-D3(BJ) relaxations of a neutral species, with its vibrations, and its single points in four functionals and with spin–orbit coupling, and its ions at that structure, its Hartree–Fock orbitals and its dipole in small fields, in PySCF (3 atoms): 633 s on 8 vCPUs (AMD EPYC).", "ωB97X-D3(BJ) single points of a neutral and its cation, with the neutral's Hartree–Fock orbitals and G0W0 levels, in PySCF (3 atoms): 68 s on 4 vCPUs (AMD EPYC)."]}